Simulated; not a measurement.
{"formula": "AcNiTcO6", "space_group": "P312", "property": "magnetic ordering temperature, exchange couplings and magnons", "method": {"name": "r²SCAN+U (U = 2.4 eV on Ni) fit to collinear orders' energies, with a classical Monte Carlo", "program": "The DFT code and UppASD 6.0.2", "known_error": "On oxides and fluorides with a U it was mostly too low, and came within a quarter of the measured ordering temperature for 7 of 9 in our first test but only 1 of 11 in a second, where it gave 0.1 to 2 times the measured one, and it was far too high for a ferromagnetic iodide."}, "notes": ["These values belong to the calculated collinear order, which may well not be the real one, and another order would have others.", "The couplings are from the energies of collinear orders, with the relaxed crystal held. 16 runs were made, in cells of up to 36 atoms. The k-meshes have 36 to 90 points.", "The Curie–Weiss temperature is much rougher than an ordering temperature, and can have the wrong sign where couplings compete.", "A coupling's neighbours are the number of such pairs that an atom of its first site has, on average.", "With the same couplings, quantum spins S would have mean-field and Curie–Weiss temperatures (S + 1)/S times as large as these classical ones.", "With a U the couplings and magnons may still be too strong. Classical spins order too low, which can hide that in the temperature.", "The values leave out spin–orbit coupling.", "The remaining notes are on the crystal's structure and ground state.", "In our tests on oxides of divalent Mn or Ni, the gap in r²SCAN with a U was mostly too narrow, by up to 1.8 eV.", "r²SCAN+U can choose the wrong magnetic order, or give one to a crystal that really has none."], "caution": "Some of these results are doubtful; see the notes after them.", "structure": {"cell": {"a": 5.215, "c": 5.225}, "sites": [["Ni", "1a", 0, 0, 0], ["Ac", "1d", "1/3", "2/3", 0.5], ["Tc", "1e", "2/3", "1/3", 0], ["O", "6l", 0.3545, 0.0603, 0.7942]], "relaxed_in": "r²SCAN+U (U = 2.4 eV on Ni)", "starting_structure": "a calculated one from the Alexandria database"}, "values": {"curie_temperature_K": 2.2, "mean_field_temperature_K": 3.3, "curie_weiss_temperature_K": 3.3, "model_keeps_the_order": true, "magnon_bandwidth_meV": 1.5, "spin_wave_stiffness_meV_Å2": 2.6, "exchange_stiffness_pJ_per_m": 0.02, "mean_spins_with_what_they_induce_μB": {"Ni": 2.0}, "chief_couplings": [{"pair": "Ni–Ni", "distance_Å": 5.22, "neighbours": 6, "J_meV": 0.13}, {"pair": "Ni–Ni", "distance_Å": 5.22, "neighbours": 2, "J_meV": 0.1}, {"pair": "Ni–Ni", "distance_Å": 7.38, "neighbours": 6, "J_meV": -0.02}]}, "ground_state": {"method": "r²SCAN+U", "program": "dft", "energy_above_hull_meV_per_atom": 51, "magnetic_order": "ferromagnetic", "kind_of_order_is_decided_in_this_method": false}, "notes_on_the_results": {"notes": ["They are fitted to E = −Σ J e·e over pairs of unit vectors, so a positive J favours parallel spins. There are 5 couplings, out to 9.0 Å, which take in those of longer bonds. Of the couplings, 2 are too small to tell from none, and taken as none. The fit misses the energies by 0.03 meV per spin, where those energies span 0.73 meV per spin. So large a misfit could hide weak couplings that matter, so the results are rough.", "All of one atom's couplings add up to: Ni +0.85 meV.", "In the model this order is stable against every small turn, so no spiral, canting or other order lies lower.", "The magnons are from linear spin-wave theory without anisotropy. Their stiffness is the geometric mean of three principal values that run from 0.92 to 4.4 meV Å².", "The remaining notes are on the crystal's structure and ground state.", "The magnetic order is undecided, since the lowest states are too close to rank with confidence.", "The gap depends on the order: in r²SCAN+U and on the same k-points, another state, with opposed spins and no net moment, has a gap that is 0.11 eV wider."]}, "run_times": {"this_property": ["r²SCAN+U single point, 14 runs (spin-polarised): from 39 s (18 atoms, 90 k-points) to 3.0 min (36 atoms, 45 k-points) on 16 vCPUs, summing to 18 min.", "r²SCAN+U single point, 2 runs (18 atoms, 75 k-points, spin-polarised): 51 to 79 s each on 4 vCPUs (Intel Xeon).", "UppASD, classical Heisenberg Monte Carlo temperature scan with the model's ground state and spin waves (1 spin and 7 couplings per cell, supercells of some thousands of spins): 14 s on 16 vCPUs (Intel Xeon).", "Together these used 5.0 vCPU-hours."]}}